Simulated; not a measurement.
{"formula": "SbF5", "space_group": "C2/c", "property": "surface energy and band edges", "of": {"face": "(1 0 0)", "termination": "F, with F at 0.87 Å and SbF at 1.67 Å beneath it as cut"}, "method": {"name": "r²SCAN+rVV10 on a slab, with HSE06 for the band edges that are marked so", "program": "dft", "known_error": "In our tests on ten faces, ionisation energies were on average 0.4 eV off in HSE06 and 0.8 in r²SCAN, and up to 1.1 and 1.7 too low (MgO), and seven faces' affinities 0.3 and 0.4 eV off on average, and up to 0.9 and 1.2; the surface energy is untested."}, "notes": ["Layers, chains or molecules can stay where the learned potential left them, with forces under the limit, so the outer atoms' moves are unsure.", "The cut breaks no bond between nearest neighbours.", "The slab is bare and stoichiometric. A learned potential (PET-OMat) chose its cut and starting positions, from which r²SCAN+rVV10 relaxed it, with its middle held. A reconstruction may have been missed.", "The values leave out spin–orbit coupling.", "The remaining notes are on the crystal's structure and ground state.", "The gap of a halide in r²SCAN+rVV10 is typically 25 to 35% too narrow, by our tests."], "caution": "The crystal's structure or ground state is in some doubt; see the notes after the results.", "values": {"surface_energy_J_per_m2": 0.14, "ionisation_energy_eV": 11.01, "electron_affinity_eV": 6.22, "ionisation_energy_hse06_eV": 12.24, "electron_affinity_hse06_eV": 5.93, "gap_at_face_eV": 4.79, "tensile_surface_stress_averaged_over_directions_N_per_m": 0.0, "outer_atoms_move_out_from_slab_middle_A": {"F": 0.0}}, "structure": {"cell": {"a": 9.496, "b": 4.89, "c": 7.557, "beta": 113.87}, "sites": [["Sb", "4a", 0, 0, 0], ["F", "4e", 0, 0.1543, 0.25], ["F", "8f", 0.0925, 0.314, 0.959], ["F", "8f", 0.1924, 0.1523, 0.6382]], "relaxed_in": "r²SCAN+rVV10", "starting_structure": "a calculated one from the Materials Project", "slab": {"atoms": 60, "thickness_A": 21.7, "surface_cell": {"a": 4.89, "b": 7.56, "gamma": 90.0}}}, "ground_state": {"method": "r²SCAN+rVV10", "program": "dft", "energy_above_hull_meV_per_atom": 0, "magnetic_order": "none"}, "notes_on_the_results": {"notes": ["The remaining notes are on the crystal's structure and ground state.", "The crystal's relaxation moved far from the starting structure."]}, "run_times": {"this_property": ["The learned potential PET-OMat, first guess at the structure, which DFT may not use (12 atoms): 16 s on 4 vCPUs (AMD EPYC).", "The learned potential PET-OMat, screening and relaxations of candidate slabs, 3 runs (at most 128 atoms): from 71 s (1 face) to 12 min (18 faces) on 16 vCPUs, summing to 16 min.", "r²SCAN+rVV10 relaxation in a fixed cell, 6 runs (cell with vacuum): from 16 s (60 atoms, 12 k-points, 2 steps) to 50 s (132 atoms, 6 k-points, 4 steps) on 16 vCPUs, summing to 3.2 min.", "r²SCAN+rVV10 single point, 8 runs (cell with vacuum): from 8 s (36 atoms, 6 k-points) to 54 s (84 atoms, 6 k-points) on 16 vCPUs, summing to 3.0 min.", "r²SCAN+rVV10 single point, 4 runs: from 18 s (12 atoms, 72 k-points) to 42 s (36 atoms, 6 k-points, cell with vacuum) on 4 vCPUs (Intel Xeon), summing to 1.9 min.", "r²SCAN+rVV10 single point with band energies, 3 runs (cell with vacuum): from 22 s (60 atoms, 15 k-points, bands at 22 k-points) to 2.3 min (132 atoms, 6 k-points, bands at 17 k-points) on 16 vCPUs, summing to 3.6 min.", "r²SCAN+rVV10 single point with band energies, 2 runs (12 atoms, bands at 1 k-point): 9 s (30 k-points) and 12 s (60 k-points) on 4 vCPUs (Intel Xeon).", "HSE06 single point with band energies (12 atoms, 30 k-points, bands at 1 k-point): 12 s on 16 vCPUs (AMD EPYC).", "HSE06 single point, 3 runs (cell with vacuum): from 23 s (36 atoms, 6 k-points) to 2.1 min (84 atoms, 2 k-points) on 16 vCPUs, summing to 3.0 min.", "Together these used 7.9 vCPU-hours.", "These runs were for 3 cuts of its faces together."]}}